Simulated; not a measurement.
{"formula": "Ho2BiO2", "space_group": "I4/mmm", "property": "optical response and colour of a metal", "method": {"name": "r²SCAN", "program": "our DFT code", "known_error": "In our tests on 21 metals, its reflectance near 633 nm missed the measured one by 4 percentage points in the median, but by 19 to 28 in copper, TiN and AuAl₂, and in an earlier test by 38 in VN."}, "notes": ["The spectrum is that of independent particles, without local fields or spin–orbit coupling. The free electrons' damping isn't calculated, but taken as 0.1 eV. The transitions between bands are smeared by 0.1 eV, and their lifetimes, which would smooth peaks and dips, are left out.", "The 4f electrons of Ho are held in the core, so every transition from or to them is missing.", "The lowest plasmon is taken as the first energy at which ε₁ rises through zero with an ε₂ under 2, or under 5 if that zero is sharp. The strongest peak of energy loss can lie far higher.", "The remaining notes are on the crystal's structure and ground state.", "Ho is calculated as trivalent, with its 4f electrons held in the core, so their moment and levels are left out. Its PAW file is pslibrary's, regenerated with an added f projector that was set by agreement with VASP.", "The ground state's values with spin–orbit coupling are our DFT code's without it, plus the changes that VASP finds in r²SCAN, since our DFT code can't add it with our PAW files that hold 4f electrons in the core."], "structure": {"cell": {"a": 3.838, "c": 13.393}, "sites": [["Ho", "4e", 0, 0, 0.3315], ["Bi", "2a", 0, 0, 0], ["O", "4d", 0, 0.5, 0.25]], "relaxed_in": "r²SCAN", "starting_structure": "a calculated one from the Materials Project"}, "values": {"unscreened_plasma_energy_of_free_electrons_eV": 4.89, "least_unscreened_plasma_energy_over_polarisations_eV": 0.28, "polarisation_of_plasmon_and_onset": "across c", "lowest_plasmon_eV": 2.36, "interband_onset_eV": null, "width_of_clear_window_above_plasmon_eV": 0.43, "reflectance_percent": {"450 nm": 15, "550 nm": 49, "633 nm": 66, "650 nm": 66}, "permittivity_at_633_nm": {"ε1": 0.04, "ε2": 0.47}, "dip_in_reflectance": {"wavelength_nm": 500, "reflectance_percent": 9}, "interband_ε2": {"0.5 eV": 12, "0.75 eV": 2.5, "1 eV": 0.96, "1.25 eV": 0.45, "1.5 eV": 0.24, "2 eV": 0.15, "3 eV": 1.3, "5 eV": 9.1}, "colour_CIELAB": {"L*": 72, "a*": 18, "b*": 47, "C*": 51}, "sunlight_absorbed_by_an_opaque_piece_percent": 45, "daylight_through_a_10_nm_film_percent": 82, "width_of_hyperbolic_range_eV": 2.0, "absorption_of_a_small_sphere_in_water_um2_per_um3": {"400 to 700 nm": 28, "700 to 1350 nm": 2.4}, "mean_interband_ε2_from_800_to_2500_nm": 2.0}, "ground_state": {"method": "r²SCAN", "program": "our DFT code", "energy_above_hull_meV_per_atom": 0, "magnetic_order_without_4f_moments": "none"}, "notes_on_the_results": {"notes": ["A reflectance is a flat surface's at normal incidence, and the colour is that of its mirror reflection in daylight. They and ε are means over polarisations. The film is free-standing, and the sunlight is AM1.5G. The sphere is far smaller than the wavelength, and a value for a range is a mean over photon energy. The dip is the lowest clear local minimum from 390 to 750 nm, and its place is only rough.", "The crystal is so anisotropic that the film is calculated from the whole tensor of ε, and not from its mean. The film's value is the daylight that passes through flat grains which are much wider than the wavelength, averaged over all their orientations, for unpolarised light that falls face on. A single crystal 10 nm thick would pass 71 to 93%, depending on its orientation. A film whose grains are far smaller than its thickness would pass 80%, by Bruggeman's effective medium. We haven't tested either model of the grains against a measured film, and grains of a size between them can give a value outside both.", "The free electrons' plasma energy is 4.89 eV (6.0 across c and 0.3 along c). The plasmon is given for light polarised across c, where the crystal conducts best. With the transitions between bands, the lowest plasmon lies at 2.36 eV, where that polarisation's ε₁ rises through zero and ε₂, with the free electrons' part, is 0.41. By axis, the lowest plasmons are: 2.36 eV across c and none under 8 eV along c.", "Up to 8 eV, the mean ε₂ of the transitions between bands has local peaks of 23 at 0.4 eV and 12 at 4.7 eV. For light polarised across c, the ε₂ of the transitions between bands is already over 1 at 0.3 eV, the lowest energy that is looked at, so no onset is given. But it falls under 1 higher up. Counting only energies below 5 eV, it stays there longest from 1.12 eV, and that stretch ends at 2.79 eV. It stays under 1 from the plasmon up to 2.79 eV, which is a clear window of 0.43 eV.", "At 633 nm, by axis, ε is −3.8 + 0.67i across c and 7.8 + 0.09i along c. Depending on the polarisation, it reflects 87% across c and 22% along c, a contrast of 65 points.", "Between 0.5 and 5 eV, a small sphere of it in water absorbs with its most prominent peak at 1.99 eV, where its cross-section for each volume is 222 μm² per μm³ and ε is −3.5 + 0.64i for the polarisation that absorbs most. The sphere's plasmon needs ε₁ near −3.5 and a small ε₂.", "From 0.3 eV, the lowest energy that is looked at, to 2.30 eV the crystal is hyperbolic: ε₁ is negative for one polarisation and positive for another, and in both larger in size than ε₂. The loss matters least at 1.48 eV, where ε is −12 + 1.5i across c and 7.4 + 0.01i along c. Its upper end is set by the negative ε₁, and just beyond it ε is −0.42 + 0.43i across c."]}, "run_times": {"this_property": ["Our DFT code, r²SCAN single point with independent-particle optics (5 atoms, 576 k-points, 40 empty bands): 2.5 min on 4 vCPUs (AMD EPYC)."]}}